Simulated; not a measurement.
{"formula": "Y4NiCu3", "space_group": "Pmm2", "property": "Bader charges", "method": {"name": "r²SCAN, with Bader's analysis of the density", "program": "our DFT code", "known_error": "In our tests on over 100 crystals, our DFT code's and VASP's mean charges of an element differed by 0.01 e in the median, and by about 0.3 e at most, in perchlorates, where our DFT code's match a calculation with all the electrons."}, "notes": ["A Bader charge is not an oxidation state: in a salt it's usually smaller, and in an alloy it also counts how the atoms share the space.", "Our own script averages the atoms' charges, and gives any maximum of the density on a bond between two like atoms of a non-metal or metalloid to those atoms.", "Electrons between the atoms, as in an electride, count as an atom's unless the density has a maximum there.", "The remaining notes are on the crystal's structure and ground state.", "The crystal lies 9 meV per atom above another structure of this formula, one built by analogy with a form of Nd₄NiCu₃, in space group Pm."], "structure": {"cell": {"a": 3.746, "b": 4.422, "c": 10.206}, "sites": [["Y", "1a", 0, 0, 0], ["Y", "1b", 0, 0.5, 0.2859], ["Y", "1c", 0.5, 0, 0.5131], ["Y", "1d", 0.5, 0.5, 0.7826], ["Ni", "1a", 0, 0, 0.717], ["Cu", "1b", 0, 0.5, 0.5757], ["Cu", "1c", 0.5, 0, 0.2145], ["Cu", "1d", 0.5, 0.5, 0.0747]], "relaxed_in": "r²SCAN", "starting_structure": "a calculated one from the Alexandria database"}, "values": {"mean_charges_e": {"Y": 1.49, "Ni": -1.6, "Cu": -1.46}, "mean_basin_volumes_Å3": {"Y": 17.5, "Ni": 24.7, "Cu": 24.7}}, "ground_state": {"method": "r²SCAN", "program": "our DFT code", "energy_above_hull_meV_per_atom": 9, "magnetic_order": "none"}, "run_times": {"this_property": ["Our DFT code, r²SCAN single point with Bader charges (8 atoms, 528 k-points): 71 s on 4 vCPUs (Intel Xeon)."]}}